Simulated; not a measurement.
{"formula": "Sr4MgIn2", "space_group": "R-3m", "property": "orbital make-up of the electronic states", "method": {"name": "r²SCAN, with Löwdin's projections of the states", "program": "our DFT code", "known_error": "In our tests on 61 crystals, our DFT code and VASP agreed within 0.05 eV on a centre and 1 point on a share nine times in ten, but another choice of orbitals often changes a share by 10 to 60% of itself, and typically moves a centre by 0.1 eV, or by 0.3 for an early metal's d and 0.7 for a metal's p."}, "notes": ["Our DFT code projects the states on free atoms' orbitals, made orthogonal by Löwdin's method, and our own script averages over energy, so counts and shares are approximate.", "A shell's centre is the mean energy of the middle 80% of its filled states, over all its element's atoms, and its marks are the means around their 10% and 90% points. Its count includes its share of the bonds, so a formally empty shell has one too.", "Energies are from the Fermi level, and states are counted down to −17 eV. A shell may have gaps between its marks, so its centre is a mean and needn't be a level. Weight in a distant band can pull a mark far out, and the centre too.", "Densities of states are of both spins, and are converged to about 5%, except beside narrow peaks and in dips. Those at the Fermi level are averaged over about 0.1 eV, so beside a steep edge they take in its tail.", "The rest of the states lies in shells that aren't named, such as most elements' outer s, or in no orbital, as between the atoms. Most metals' empty p shells aren't projected on, so their neighbours' counts and shares take in part of that weight.", "The empty d shell of Sr is projected on for the shares, and not for the counts.", "The d shell of Sr is wide enough to take in part of the neighbours' states, so its weight at the Fermi level can be too high.", "These states are calculated without spin–orbit coupling, which would split In 5p."], "structure": {"cell": {"a": 5.741, "c": 28.119}, "sites": [["Sr", "6c", 0, 0, 0.1271], ["Sr", "6c", 0, 0, 0.3784], ["Mg", "3a", 0, 0, 0], ["In", "6c", 0, 0, 0.2546]], "relaxed_in": "r²SCAN", "starting_structure": "a calculated one from the Alexandria database"}, "values": {"filled_shells": {"In 5s": {"electrons_per_atom": 1.6, "centre_eV": -5.0, "lower_mark_eV": -5.5, "upper_mark_eV": -3.4}, "In 5p": {"electrons_per_atom": 3.6, "centre_eV": -0.76, "lower_mark_eV": -2.2, "upper_mark_eV": -0.1}}, "states_at_the_fermi_level_per_eV_per_atom": 0.81, "mean_states_per_eV_per_atom_in_ranges_from_the_fermi_level": {"−1.5 to 0 eV": 0.79, "−0.3 to 0 eV": 1.11, "0 to 0.3 eV": 0.42, "0 to 1.5 eV": 0.5}, "shares_at_the_fermi_level_percent": {"In 5p": 56, "Sr 4d": 37, "the rest": 7}, "states_at_the_fermi_level_per_eV_per_atom_of_its_element": {"Sr 4d": 0.52, "In 5s": 0.006, "In 5p": 1.6}}, "ground_state": {"method": "r²SCAN", "program": "our DFT code", "energy_above_hull_meV_per_atom": 50, "magnetic_order": "none"}, "notes_on_the_results": {"notes": ["Within 1.5 eV of the Fermi level the density of states, per eV and atom and averaged over about 0.1 eV, is highest (1.35) at −0.55 eV. It stays above half of that from −0.78 to +0.08 eV. Within 1.5 eV of the Fermi level it is lowest (0.30) at +1.00 eV."]}, "run_times": {"this_property": ["Our DFT code, r²SCAN single point with density of states, 2 runs (7 atoms, 7×7×7 k-mesh, 14×14×14 k-mesh for the density of states): 23 to 25 s each on 16 vCPUs (AMD EPYC).", "Of these, the runs added for the analysis of the shells (methods run: r²SCAN) used 6.7 vCPU-minutes.", "Of these, the runs added for the analysis of the Fermi level (methods run: r²SCAN) used 6.1 vCPU-minutes.", "A calculation may also rest on runs that weren't added for it."]}}